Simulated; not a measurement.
{"material": "amorphous SiO₂/largely crystalline HfO₂ with an oxide layer of 75% Mg and 25% Pr", "family": "dipole layers between amorphous silica and largely crystalline hafnia", "design": {"dopant": "Mg", "codopant": "Pr", "share": 25}, "added_cations_1e14_per_cm2": {"Mg": 5.44, "Pr": 1.81}, "method": "Learned potentials made this structure. NEP89 quenched the two films, and PET-MAD relaxed them, and then, with every mass set to 25 u, melted the middle of the stack at 5000 K, held it at 3200 K for 4.5 ps, cooled it to 1400 K in 9 ps and then to 100 K, and relaxed it. r²SCAN in our DFT code at 500 eV (PAW, Γ point, dipole correction) then relaxed it for up to 12 steps, towards 0.12 eV/Å. Atoms tagged 0 stayed where the potentials put them, and those tagged 2 moved as one body. The undoped stacks' and crystalline oxides' values were calculated beforehand in our DFT code, with the same PAW files. A threshold shift is the vacuum step of a blank, which is the same stack with a layer of HfO₂, less this stack's. The learned potential is poor for open 4f shells, so it melted La in place of Pr, and only the DFT relaxation tells the two apart. There Pr is trivalent, with its 4f electrons held in the core, so their levels are left out of the gap.", "check_against_measurements": "This method missed its check: for six elements, differences between mean shifts were 0.32 V off, where 0.25 was allowed and predicting no change gives 0.44. That supports a large change's direction, and not its size. The other quantities are unchecked. No measured shift was compared for Pr.", "limits": "There is no silicon channel, gate metal or fixed charge, and the layer was put at the interface by hand. The potentials have no explicit long-range electrostatics. PET-MAD's energies favour large dipoles more than r²SCAN's do, so it probably exaggerates differences between layers. The slab's free faces can set its gap. The melt's height is fixed by an assumed volume for each oxide, which the added thickness mostly repeats.", "note": "This is one small glass. Its step scatters from glass to glass by 0.6 to 1.2 V, depending on the layer, so only the mean of many is a prediction. A state's shares are as our DFT code divides it among the atoms, and another division would give other shares.", "caution": "Some of these results are doubtful; see the notes after them.", "zero_of_the_shifts": "The blank only adds HfO₂ to HfO₂, which should shift nothing, yet its vacuum step lies 0.26 ± 0.05 V from that of the stack with no layer, for an unknown cause. So the zero of these shifts is unsure by about that much, and those from the blank were mostly more negative than the measured ones.", "threshold_shift_of_all_cells_V": {"mean": -0.412, "standard_error": 0.072, "cells": 128, "mean_from_the_stack_with_no_layer": -0.147}, "r2SCAN": {"vacuum_step_hafnia_less_silica_eV": -2.205, "slab_gap_eV": 3.262, "highest_filled_state_shares": {"Si": 0.04, "O": 0.94, "Hf": 0.01, "Mg": 0.02, "Pr": 0.0}, "lowest_empty_state_shares": {"Si": 0.0, "O": 0.41, "Hf": 0.56, "Mg": 0.0, "Pr": 0.02}, "threshold_shift_V": 0.288, "largest_force_left_eV_per_angstrom": 0.344, "dopants": {"Mg": {"effective_coordination_number": 4.42, "oxygen_bond_angstrom": 2.02, "share_of_its_oxygens_on_Si": 0.25, "share_of_its_oxygens_on_Hf": 0.88}, "Pr": {"effective_coordination_number": 5.3, "oxygen_bond_angstrom": 2.417, "share_of_its_oxygens_on_Si": 0.25, "share_of_its_oxygens_on_Hf": 0.75}}, "Si_O_Si_bridges": 44, "oxygens_on_one_Si": 9, "O_O_bonds": 0}, "structure_from_the_learned_potentials": {"cell_angstrom": [10.5, 10.5, 28.0], "elements": "Si Si O O Si O Si O O O O O Si O O O Si O O O O Si O O Si O O O O O Si O O O O O O Si O O Si O O O Si O O O O O O Si O Si O O O Si O Si Si O Si Si Si Si Si O Si O Si O O O O Hf O Hf O O Hf O O Hf Hf Hf O Hf Hf O Hf O O O O O O O O Hf Hf O O O Hf Hf O Hf O O O O O Hf O O Hf Hf O O O Hf O O O O O Hf O O O Hf Hf O O O O Hf Hf Hf O O O O Mg O O O Mg O Pr O Mg O O O Mg Mg Mg O Pr", "tags": "11101100101010010100111100111001100011101110011100100000011110100000011022212222111112112111122221212221221222112112221111211121112221221121212111111111111111111", "positions_angstrom": [[8.757, 8.133, 11.033], [0.048, 4.796, 11.135], [9.538, 7.914, 9.656], [8.092, 8.083, 7.58], [0.227, 2.839, 8.904], [9.853, 8.143, 12.207], [3.524, 4.917, 7.605], [3.116, 3.634, 6.661], [3.362, 10.445, 10.735], [4.098, 6.416, 5.113], [4.982, 3.464, 11.38], [0.769, 2.7, 5.684], [2.954, 9.544, 12.08], [2.774, 8.664, 6.083], [2.64, 6.227, 7.246], [7.67, 1.33, 9.459], [5.498, 5.743, 5.746], [0.526, 4.235, 9.678], [1.29, 6.825, 5.158], [4.812, 10.078, 5.677], [2.57, 8.028, 11.546], [4.628, 4.769, 10.428], [7.441, 7.108, 11.089], [5.999, 0.719, 15.606], [6.309, 0.128, 5.872], [5.06, 5.32, 7.252], [1.791, 4.069, 14.372], [3.935, 5.841, 11.435], [3.594, 4.532, 9.19], [6.863, 2.955, 7.315], [2.055, 2.389, 6.64], [5.053, 1.673, 9.052], [9.22, 5.629, 10.904], [10.346, 6.828, 7.499], [1.585, 2.335, 8.199], [8.13, 5.674, 8.593], [4.238, 9.336, 13.096], [7.063, 0.258, 10.549], [6.625, 1.317, 11.709], [6.619, 6.899, 5.689], [0.263, 2.04, 11.657], [10.361, 1.788, 10.084], [8.104, 9.65, 11.04], [3.594, 10.123, 8.112], [2.75, 7.057, 5.852], [7.521, 3.889, 11.04], [5.996, 5.441, 9.943], [5.755, 9.934, 10.001], [6.418, 1.572, 5.112], [9.166, 7.465, 5.258], [10.132, 3.533, 12.101], [3.431, 10.082, 6.506], [10.021, 4.987, 5.747], [7.791, 7.989, 5.972], [2.642, 0.963, 6.142], [6.151, 4.342, 5.138], [6.517, 0.387, 7.457], [2.599, 6.51, 12.057], [1.629, 10.024, 12.904], [4.373, 0.18, 9.465], [6.468, 2.948, 11.841], [9.66, 3.036, 7.667], [7.641, 5.448, 10.267], [9.029, 7.041, 8.419], [10.364, 6.546, 5.888], [6.956, 3.012, 5.682], [6.589, 1.735, 8.342], [8.534, 3.008, 5.285], [9.867, 3.431, 6.093], [1.254, 5.69, 11.747], [2.843, 5.25, 14.767], [7.341, 9.453, 5.419], [5.858, 7.554, 22.882], [8.25, 9.303, 20.874], [3.05, 0.553, 22.829], [5.504, 4.322, 17.662], [5.529, 2.304, 21.071], [9.667, 0.55, 21.36], [5.858, 0.554, 22.882], [3.001, 9.305, 20.872], [8.004, 5.129, 15.627], [4.208, 4.055, 19.267], [6.74, 3.628, 16.162], [2.99, 2.368, 18.68], [5.258, 2.636, 14.961], [7.002, 9.303, 22.459], [9.185, 7.553, 19.217], [8.213, 2.313, 18.914], [4.416, 7.554, 21.355], [7.144, 0.794, 18.218], [2.855, 9.427, 18.722], [9.415, 3.785, 15.151], [3.795, 1.462, 14.464], [5.529, 5.803, 21.07], [3.0, 2.305, 20.873], [0.608, 0.55, 22.885], [3.0, 5.807, 20.873], [1.852, 0.753, 18.377], [8.298, 4.055, 22.834], [8.541, 5.712, 18.696], [1.754, 5.801, 22.46], [5.858, 4.055, 22.883], [0.279, 9.302, 21.072], [1.362, 8.56, 17.787], [7.003, 5.803, 22.46], [1.753, 2.302, 22.46], [7.031, 3.967, 18.914], [7.003, 2.303, 22.46], [0.608, 4.052, 22.888], [3.049, 4.054, 22.828], [8.737, 9.188, 16.915], [3.92, 7.661, 19.107], [8.25, 2.305, 20.875], [5.219, 7.75, 17.289], [6.705, 2.995, 13.489], [3.05, 7.554, 22.831], [9.666, 7.551, 21.36], [4.417, 4.055, 21.356], [4.061, 9.505, 17.027], [9.539, 3.962, 19.158], [5.868, 8.443, 15.474], [0.742, 3.979, 16.147], [0.278, 5.802, 21.073], [4.244, 0.604, 19.249], [9.02, 0.706, 15.07], [7.018, 6.023, 17.341], [0.278, 2.302, 21.075], [7.557, 9.908, 15.447], [1.821, 3.846, 17.949], [1.056, 2.067, 15.752], [0.61, 7.552, 22.885], [1.755, 9.3, 22.459], [9.666, 4.051, 21.361], [7.926, 9.113, 13.735], [8.299, 7.554, 22.834], [8.299, 0.552, 22.832], [6.442, 8.601, 18.51], [8.176, 9.407, 18.788], [4.418, 0.555, 21.357], [10.159, 9.645, 13.415], [5.528, 9.304, 21.069], [9.465, 0.618, 19.192], [8.25, 5.806, 20.875], [4.381, 5.915, 17.312], [5.32, 0.622, 17.582], [0.293, 8.838, 15.106], [4.255, 4.456, 15.005], [7.29, 6.067, 14.168], [8.88, 2.338, 13.889], [9.682, 5.744, 16.904], [0.295, 0.102, 16.724], [2.973, 6.446, 13.671], [0.61, 7.361, 16.4], [4.523, 2.502, 17.191], [1.782, 2.101, 12.034], [9.838, 1.089, 12.629], [2.089, 2.124, 13.91], [4.395, 10.094, 14.911], [3.035, 5.715, 18.801], [1.912, 5.854, 16.011], [6.12, 7.648, 13.11]]}, "structure_after_r2SCAN": {"cell_angstrom": [10.5, 10.5, 28.0], "elements": "Si Si O O Si O Si O O O O O Si O O O Si O O O O Si O O Si O O O O O Si O O O O O O Si O O Si O O O Si O O O O O O Si O Si O O O Si O Si Si O Si Si Si Si Si O Si O Si O O O O Hf O Hf O O Hf O O Hf Hf Hf O Hf Hf O Hf O O O O O O O O Hf Hf O O O Hf Hf O Hf O O O O O Hf O O Hf Hf O O O Hf O O O O O Hf O O O Hf Hf O O O O Hf Hf Hf O O O O Mg O O O Mg O Pr O Mg O O O Mg Mg Mg O Pr", "tags": "11101100101010010100111100111001100011101110011100100000011110100000011022212222111112112111122221212221221222112112221111211121112221221121212111111111111111111", "positions_angstrom": [[8.614, 8.012, 11.034], [0.034, 5.028, 11.052], [9.476, 7.955, 9.682], [8.092, 8.083, 7.58], [0.239, 2.92, 8.885], [9.434, 8.044, 12.399], [3.524, 4.917, 7.605], [3.116, 3.634, 6.661], [3.196, 10.76, 10.546], [4.098, 6.416, 5.113], [4.894, 3.464, 11.279], [0.769, 2.7, 5.684], [2.734, 9.796, 11.786], [2.774, 8.664, 6.083], [2.64, 6.227, 7.246], [7.654, 1.342, 9.477], [5.498, 5.743, 5.746], [0.489, 4.357, 9.633], [1.29, 6.825, 5.158], [4.812, 10.078, 5.677], [2.916, 8.235, 11.188], [4.534, 4.793, 10.389], [7.23, 7.136, 10.954], [5.642, 1.507, 15.59], [6.309, 0.128, 5.872], [5.06, 5.32, 7.252], [1.8, 4.767, 14.138], [3.808, 5.78, 11.452], [3.494, 4.539, 9.176], [6.863, 2.955, 7.315], [2.055, 2.389, 6.64], [5.05, 1.737, 8.994], [9.121, 5.759, 10.928], [10.346, 6.828, 7.499], [1.585, 2.335, 8.199], [8.13, 5.674, 8.593], [3.836, 9.921, 12.99], [7.031, 0.358, 10.608], [6.618, 1.439, 11.765], [6.619, 6.899, 5.689], [0.18, 2.18, 11.626], [10.279, 1.925, 10.075], [7.983, 9.643, 11.111], [3.594, 10.123, 8.112], [2.75, 7.057, 5.852], [7.469, 3.962, 10.993], [5.884, 5.44, 9.85], [5.655, 10.059, 10.152], [6.418, 1.572, 5.112], [9.166, 7.465, 5.258], [10.262, 3.764, 12.097], [3.431, 10.082, 6.506], [10.021, 4.987, 5.747], [7.791, 7.989, 5.972], [2.642, 0.963, 6.142], [6.151, 4.342, 5.138], [6.517, 0.387, 7.457], [2.612, 6.792, 11.855], [1.196, 9.889, 12.241], [4.326, 0.299, 9.41], [6.386, 3.078, 11.819], [9.66, 3.036, 7.667], [7.511, 5.506, 10.216], [9.029, 7.041, 8.419], [10.364, 6.546, 5.888], [6.956, 3.012, 5.682], [6.589, 1.735, 8.342], [8.534, 3.008, 5.285], [9.867, 3.431, 6.093], [1.179, 6.082, 11.563], [2.684, 6.018, 14.693], [7.341, 9.453, 5.419], [5.334, 8.68, 22.639], [7.727, 10.429, 20.632], [2.527, 1.679, 22.586], [4.935, 5.36, 17.315], [5.005, 3.43, 20.828], [9.144, 1.676, 21.117], [5.334, 1.68, 22.639], [2.477, 10.431, 20.629], [7.607, 6.037, 15.397], [3.583, 5.171, 18.941], [6.485, 4.507, 16.092], [2.568, 3.294, 18.423], [5.1, 3.339, 14.894], [6.478, 10.429, 22.216], [8.618, 8.663, 19.02], [7.715, 3.499, 18.634], [3.892, 8.68, 21.112], [6.648, 1.926, 18.216], [2.408, 10.384, 18.466], [9.074, 4.804, 14.823], [3.587, 2.284, 14.322], [5.005, 6.929, 20.827], [2.476, 3.431, 20.63], [0.085, 1.676, 22.642], [2.476, 6.933, 20.63], [1.447, 1.629, 18.019], [7.775, 5.181, 22.591], [7.988, 6.843, 18.433], [1.23, 6.927, 22.217], [5.334, 5.181, 22.641], [-0.245, 10.428, 20.829], [0.994, 9.32, 17.636], [6.479, 6.929, 22.217], [1.23, 3.428, 22.217], [6.464, 5.1, 18.678], [6.479, 3.429, 22.217], [0.084, 5.178, 22.645], [2.525, 5.18, 22.585], [8.46, 10.151, 16.785], [3.656, 8.759, 18.966], [7.726, 3.431, 20.633], [4.857, 8.74, 16.947], [6.494, 3.388, 13.423], [2.526, 8.68, 22.588], [9.142, 8.677, 21.117], [3.893, 5.181, 21.113], [3.576, 10.408, 16.734], [9.017, 5.147, 18.956], [5.49, 9.354, 15.138], [0.409, 4.708, 15.653], [-0.246, 6.928, 20.83], [3.742, 1.607, 19.037], [8.44, 1.813, 15.273], [6.444, 7.104, 17.042], [-0.246, 3.428, 20.832], [7.251, 10.785, 15.322], [1.137, 4.259, 17.429], [0.422, 2.809, 14.97], [0.086, 8.678, 22.642], [1.231, 10.426, 22.216], [9.142, 5.177, 21.118], [7.783, 9.873, 13.696], [7.775, 8.68, 22.592], [7.776, 1.678, 22.59], [5.976, 9.967, 17.99], [7.745, 10.592, 18.583], [3.894, 1.681, 21.114], [9.882, 9.847, 13.092], [5.004, 10.43, 20.826], [9.026, 1.756, 18.94], [7.726, 6.932, 20.632], [3.821, 7.027, 17.054], [4.935, 1.427, 17.482], [0.023, 9.621, 14.92], [4.083, 5.297, 15.186], [6.708, 6.821, 13.959], [9.075, 3.002, 13.862], [9.122, 6.837, 16.686], [-0.094, 0.978, 16.398], [2.903, 7.058, 13.47], [0.207, 8.145, 16.246], [4.155, 3.392, 17.065], [1.701, 2.086, 11.98], [9.652, 1.373, 12.616], [1.946, 2.9, 13.641], [4.052, 10.875, 14.708], [2.734, 7.01, 18.668], [1.501, 6.601, 15.721], [5.926, 8.564, 12.824]]}, "notes_on_the_results": {"known_limit": "Where our DFT code holds a lanthanide's 4f shell in the core, it uses pslibrary's PAW files with an added f projector. That projector was set by agreement with VASP, so a repeat in VASP isn't wholly independent. "}, "run_times": ["melt and quench of 2 cells with the learned potential PET-MAD, 64 runs (161 atoms): 2,188 to 4,863 s each on 4 vCPUs (AMD EPYC, Intel Xeon).", "r²SCAN relaxation in our DFT code, 128 runs (161 atoms): 121 to 919 s each on 16 vCPUs (AMD EPYC, Intel Xeon).", "HSE06 single point in our DFT code, 4 runs (161 atoms): 596 to 662 s each on 16 vCPUs (AMD EPYC)."]}